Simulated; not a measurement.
{"formula": "BaTiO3", "space_group": "Amm2", "property": "core-level shift in X-ray photoemission", "of": {"line": "O 1s", "reference": "IrO₂, in space group 136"}, "method": {"name": "r²SCAN without spin–orbit coupling, with a core electron taken out of one atom in a supercell of 80 atoms, and the valence electrons relaxed (ΔSCF). Our own script subtracts the reference crystal's result", "program": "VASP 6.6.1, with our DFT code and pydefect 0.10.1 for a charged supercell's images", "known_error": "In our tests on 16 lines of oxides with a gap, 11 shifts were 0.4 to 1.5 eV above the measured ones, by 1.1 on average, and the others, which were Ti's and those of the narrow-gap Bi₂O₂Se, were up to 0.8 below them."}, "notes": ["The hole leaves the supercell charged. The screening part includes a correction of +0.39 eV for its periodic images, with the electrons' permittivity of 4.9 to 5.6 that our DFT code gives in r²SCAN.", "Counted from the valence band's top, as the known error's measurements of such crystals are too, a shift tells as much of that top as of the atom's charge. Counted from the Fermi level, as most spectra are, the line would lie higher by up to that top's real distance from the conduction band. The top is r²SCAN's, whose error differs between kinds of state, so a small shift between two crystals with unlike tops may be the functional's.", "The sites of O are numbered as the structure lists them, and a value without a site is the mean over its atoms.", "A positive shift is a higher binding energy than the reference's. The initial-state part is from the level's depth in the ground state, and the screening part is positive where the hole is screened less well than in the reference. Satellites, vibrations and surfaces are left out.", "The level's depth is from the crystal's own cell, and the screening part from two runs of the supercell with the same settings, with the hole and without. There the hole's atom is a species of its own, and the others may have softer PAW files.", "The reference was calculated at its measured structure.", "The remaining notes are on the crystal's structure and ground state.", "The gap in r²SCAN is typically 20 to 30% too narrow, by our tests."], "structure": {"cell": {"a": 3.963, "b": 5.716, "c": 5.749}, "sites": [["Ba", "2a", 0, 0, 0], ["Ti", "2b", 0.5, 0, 0.4844], ["O", "2a", 0, 0, 0.5181], ["O", "4e", 0.5, 0.243, 0.2713]], "relaxed_in": "r²SCAN", "starting_structure": "a measured one from the Crystallography Open Database"}, "values": {"binding_energy_from_the_valence_band_top_eV": 527.64, "binding_energy_shift_eV": -2.36, "initial_state_part_eV": -3.47, "screening_part_eV": 1.11, "binding_energy_from_the_valence_band_top_by_site_eV": {"O1": 527.53, "O2": 527.69}, "binding_energy_shift_by_site_eV": {"O1": -2.47, "O2": -2.31}, "initial_state_part_by_site_eV": {"O1": -3.57, "O2": -3.42}, "screening_part_by_site_eV": {"O1": 1.1, "O2": 1.11}, "counted_from": "the valence band's top", "reference_counted_from": "the Fermi level"}, "ground_state": {"method": "r²SCAN", "program": "our DFT code", "energy_above_hull_meV_per_atom": 0, "magnetic_order": "none"}, "run_times": {"this_property": ["Our DFT code, r²SCAN DFPT permittivity and Born charges with their ground state (5 atoms, 250 k-points, further k-points of its own for the field's response): 21 s on 4 vCPUs (AMD EPYC).", "pydefect, image-charge correction: 1 s on 4 vCPUs (AMD EPYC).", "Its runs, timed or not, include those on its reference."]}}